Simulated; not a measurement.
{"formula": "Bi2CoRhO6", "space_group": "P2_1/c", "property": "band gap", "method": {"name": "HSE06, without phonons or spin–orbit coupling", "program": "dft", "known_error": "In our tests on 44 magnetic insulators of 3d metals, HSE06 missed the measured gap, mostly an edge of absorption, by 0.7 eV on average, and was usually too wide."}, "notes": ["The least direct gap is taken within one spin.", "Spin–orbit coupling, which is left out, may narrow or close this gap.", "In our tests on 266 insulators with bismuth, it took 0.45 eV off the gap in the median, and up to 1.7.", "HSE06's band edges were sought on its k-mesh, at points where the ground state's bands lie at or near their edges, and where its own levels pointed to a narrower gap. So a place that symmetry doesn't fix is usually taken from those bands, and is only rough.", "HSE06 with spin–orbit coupling isn't set up here for magnets.", "An atomic sphere holds only a third to three quarters of a 4d or 5d ion's spin.", "Coordinates of k are in the reciprocal axes of the conventional cell.", "The remaining notes are on the crystal's structure and ground state.", "The magnetic orders were compared without spin–orbit coupling, which is strong on Rh, and can change which is lowest.", "r²SCAN+U can choose the wrong magnetic order, or give one to a crystal that really has none."], "caution": "Some of these results are doubtful; see the notes after them.", "structure": {"cell": {"a": 5.45, "b": 5.788, "c": 9.409, "beta": 124.4}, "sites": [["Bi", "4e", 0.2434, 0.0628, 0.735], ["Co", "2a", 0, 0, 0], ["Rh", "2d", 0.5, 0, 0.5], ["O", "4e", 0.1486, 0.0415, 0.2547], ["O", "4e", 0.2095, 0.6782, 0.0298], ["O", "4e", 0.37, 0.2168, 0.0632]], "relaxed_in": "r²SCAN+U (U = 2.3 eV on Co)", "starting_structure": "a calculated one from the Open Quantum Materials Database"}, "values": {"band_gap_eV": 0.47, "gap_type": "indirect", "valence_top_at": "near k = (0.5, 0.31, 0)", "conduction_bottom_at": "zone-boundary point k = (0.5, 0, 0)", "least_direct_gap_eV": 0.56, "least_direct_gap_at": "near k = (0.5, 0, −0.13)", "band_gap_with_spin_orbit_eV": null, "sizes_of_the_largest_moments_within_atomic_spheres_μB": {"Co": 2.58, "Rh": 0.43}}, "ground_state": {"method": "r²SCAN+U", "program": "dft", "energy_above_hull_meV_per_atom": 49, "band_gap_eV": 0.0, "band_gap_with_spin_orbit_eV": 0.0, "magnetic_order": "ferrimagnetic"}, "notes_on_the_results": {"notes": ["Both edges belong to the majority spin.", "HSE06 can hold up moments and open a false gap in a compound of a 4d or 5d metal that is really a metal, as many ruthenates and molybdates are.", "The remaining notes are on the crystal's structure and ground state.", "The crystal comes out as a metal with its U, which suits insulators: a U favours moments, and an order of charges or orbitals that would open a gap can be missed."]}, "run_times": {"this_property": ["HSE06 single point with band energies, 5 runs (20 atoms, 64 k-points, spin-polarised): from 2.7 min (bands at 5 k-points) to 3.2 min (bands at 12 k-points) on 16 vCPUs (AMD EPYC), summing to 15 min.", "PBEsol+U single point, 2 runs (20 atoms, 12 k-points, spin-polarised): 11 to 15 s each on 4 vCPUs (AMD EPYC).", "PBEsol+U search for the lowest filling of the orbitals (20 atoms, 12 k-points, spin-polarised, light settings): 1.9 min on 4 vCPUs (AMD EPYC).", "Together these used 4.1 vCPU-hours."]}}